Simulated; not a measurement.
{"formula": "Ti12Al3Sb", "space_group": "Pmmm", "property": "electric field gradients and quadrupole couplings", "method": {"name": "r²SCAN", "program": "dft", "known_error": "In our tests on 74 crystals, none a known magnet or with a U, 83 quadrupole couplings lay typically 10% from the measured ones, but small ones can be far off, and in four salts with nearly degenerate d orbitals Fe's Mössbauer splittings were mostly 1.6 to 3 times too large."}, "notes": ["The gradients are for atoms at rest. Vzz is the tensor's principal value of largest size. A coupling is the size of eQVzz/h, for the isotope's tabulated quadrupole moment Q (Stone, IAEA, INDC(NDS)-0833, 2021). A site's number counts its element's sites in the structure's order.", "Spin–orbit coupling is left out, which can move the gradients at and beside Sb. In our tests it moved some heavy elements' by next to nothing, and Bi's in Bi₂Se₃ by over half.", "The gradients are those of the magnetic state, whose order, uneven filling of the orbitals or slight distortion can give a site a gradient or an asymmetry that the structure's symmetry forbids. Where it makes a site's atoms differ, the largest is given. An NQR line leaves out the hyperfine field of that order, which would split it.", "The remaining notes are on the crystal's structure and ground state.", "r²SCAN can give a metal moments that are too large, or that the real one lacks, and can choose the wrong order."], "caution": "Some of these results are doubtful; see the notes after them.", "values": {"sites": {"Ti1": {"Vzz_1e21_V_per_m2": 1.64, "asymmetry": 0.21, "isotope": "49Ti", "quadrupole_coupling_size_MHz": 9.82, "highest_NQR_line_MHz": 2.09}, "Ti2": {"Vzz_1e21_V_per_m2": -1.76, "asymmetry": 0.52, "isotope": "49Ti", "quadrupole_coupling_size_MHz": 10.5, "highest_NQR_line_MHz": 2.19}, "Ti3": {"Vzz_1e21_V_per_m2": 2.62, "asymmetry": 0.04, "isotope": "49Ti", "quadrupole_coupling_size_MHz": 15.7, "highest_NQR_line_MHz": 3.36}, "Ti4": {"Vzz_1e21_V_per_m2": -1.8, "asymmetry": 0.22, "isotope": "49Ti", "quadrupole_coupling_size_MHz": 10.8, "highest_NQR_line_MHz": 2.3}, "Ti5": {"Vzz_1e21_V_per_m2": 1.47, "asymmetry": 0.74, "isotope": "49Ti", "quadrupole_coupling_size_MHz": 8.76, "highest_NQR_line_MHz": 1.77}, "Al1": {"Vzz_1e21_V_per_m2": -0.35, "asymmetry": 0.68, "isotope": "27Al", "quadrupole_coupling_size_MHz": 1.25, "highest_NQR_line_MHz": 0.349}, "Al2": {"Vzz_1e21_V_per_m2": -0.04}, "Sb": {"Vzz_1e21_V_per_m2": 1.96, "asymmetry": 0.04, "Vzz_axis": "along c", "isotope": "121Sb", "quadrupole_coupling_size_MHz": 25.7, "highest_NQR_line_MHz": 7.7}}}, "structure": {"cell": {"a": 5.184, "b": 5.183, "c": 10.332}, "sites": [["Ti", "2i", 0.2516, 0, 0], ["Ti", "2j", 0.2451, 0, 0.5], ["Ti", "2r", 0, 0.5, 0.125], ["Ti", "2r", 0, 0.5, 0.3719], ["Ti", "4v", 0.5, 0.2476, 0.2444], ["Al", "1f", 0.5, 0.5, 0], ["Al", "2q", 0, 0, 0.2511], ["Sb", "1h", 0.5, 0.5, 0.5]], "relaxed_in": "r²SCAN", "starting_structure": "a calculated one from the Alexandria database"}, "ground_state": {"method": "r²SCAN", "program": "dft", "energy_above_hull_meV_per_atom": 49, "magnetic_order": "ferromagnetic", "kind_of_order_is_decided_in_this_method": false}, "notes_on_the_results": {"notes": ["By Löwdin's projections, Sb's p orbital along the axis of Vzz holds 1.31 electrons, and the two across it 1.32 each on average. These counts move charge from anions to cations, so they compare only between sites with like neighbours, and to about 0.03 electron. In our tests an imbalance of under 0.2 electron followed the gradient poorly.", "At Ti1, Ti2, Ti3, Ti4, Ti5, Al1 and Al2, a coarser mesh of k-points may change the gradient by up to a quarter, or by 0.04 × 10²¹ V/m² where it is small.", "At Al2 the asymmetry comes out as 0.13, and 27Al's coupling and highest NQR line as 0.132 and 0.039 MHz. Only Vzz is given as a value, and it shows only that the gradient is near zero, since in a metal so small a one may be mostly the k-mesh's noise.", "The remaining notes are on the crystal's structure and ground state.", "The magnetic order is undecided, since the lowest states are too close to rank with confidence."]}, "run_times": {"this_property": ["r²SCAN single point with electric field gradients, 4 runs (16 atoms, spin-polarised): from 48 s to 2.1 min (both of those: 320 k-points) on 16 vCPUs, summing to 6.2 min.", "r²SCAN single point, 2 runs (16 atoms, 300 k-points, spin-polarised): 94 s to 2.0 min each on 16 vCPUs (Intel Xeon).", "Together these used 2.6 vCPU-hours."]}}